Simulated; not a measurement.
{"film": "amorphous In–Ga–Zn oxide (In:Ga:Zn = 4:1:1)", "defect": "one added O", "series": "Added O atoms in amorphous In–Ga–Zn oxide (In:Ga:Zn = 4:1:1), from site to site", "method": "Plane-wave PAW DFT in our DFT code, at the one k-point (¼, ¼, ¼) and at the film's own fixed lattice. r²SCAN found the structures, with the middle of a smooth cutoff at 330 eV in the searches and then at 540 eV. HSE06, DD-PBE0 and HISS are single points at those structures, at 510 eV. DD-PBE0 has 1/ε∞ = 0.257 of exact exchange, by the film's calculated ε∞, and HISS is a double range-separated hybrid. An even number of electrons was relaxed without spin, and then tested for a lower magnetic state in r²SCAN, but in the hybrids only at a peroxide's saddles with a narrow gap. \"HSE06, relaxed\" is no single point, but has each structure converged again in HSE06. At each charge DFT relaxed starting structures about the site. Where a first round of those gave a form of the wanted sort, with an even number of electrons, a learned potential proposed more. The lowest form of that sort was taken, which needn't be the lowest in the cell. Where hops were searched, it then settled, step by step, into any lower minimum that it reaches with its charge kept, either over less than 0.2 eV or, if that minimum is no hop away, by a way no higher than its lowest hop. The film wasn't annealed about it. At −2 the added O is an oxide ion like the rest, and is taken to be the one that is left over when all O are matched to the perfect film's sites by the least movement. At 0 two O are bonded, as a peroxide. The first starts lay within about 3.5 Å of the chosen O, and were followed wherever they relaxed to. The charge −1, which has one hole within 4.2 Å of the added O, was searched from their forms. A single hole counts as trapped if two atoms have at least 0.45 of its spin in r²SCAN, by Hirshfeld's moments. r²SCAN tends to spread a hole, and to distort the film too little about it. It may find none where a hybrid would, and the hybrids' single points may bind one too weakly. That, or a missed form, would make the correlation energy U too low. So a hole was also relaxed in HSE06 directly, with the metals pushed back from one O near the defect, and the spin set there. It began from r²SCAN's lowest minimum, or from the form with no hole, and r²SCAN's starts may include its result. In \"HSE06, relaxed\", levels and comparisons between sites take the lower of the two forms, unless that hole went over 4.2 Å away. Where it's over 0.1 eV the lower, those comparisons leave out the other methods' values that involve this charge, as a film's means always do. They leave out those values in every method where HSE06's hole didn't stay at the defect, and r²SCAN's lies over 0.2 eV above one that spread or went elsewhere. A formation energy has the Fermi level at the same method's conduction edge, counts O from ½O₂ at rest, and has Kumagai and Oba's correction for a charge's images. A level (q/q′) is the Fermi level at which those charges' lowest forms tie. Unless they say otherwise, levels are counted from the same method's conduction edge in the perfect cell, with its atoms at rest, so a positive one is in the band. The valence edge is that cell's highest filled level, and a level under it means that the holes would rather be in the band. Two charges' forms may lie at different places, and what is calculated from both then includes the energy of that move. The edges are from a 2×2×2 mesh through Γ. Electrons that spread over more than a quarter of the atoms are the band's, and give no value. Atoms' charges and spins, lengths and harmonic wavenumbers are r²SCAN's, the last with all but the defect's own atoms held. A free energy adds the ideal gases, those atoms' modes and an O₂'s spin states, less the chosen O's three modes for each O of the film that those atoms include or replace, and no other change in the film's vibrations or edges. To see whether the glass itself had relaxed, each of r²SCAN's forms was undone and relaxed, which can miss a gain. A form one hop away wasn't, and may include one. It's the end of a hop that was recorded, and others may end lower. In, Ga and Zn count as bonded to O, F or N within 2.65, 2.35 and 2.5 Å, and to Cl within 0.35 more. Two anions are bonded within 2.1 Å, or 2.3 with Cl. A metal's count of O leaves out an added O₂. Its bond to O is broken or made if it passes that length by 0.15 Å on both sides. Coordinates are in Å from the middle of the defect's anions, or from the O that has most of a lone hole, as are a form's distances to the chosen site and to other forms. The film's change leaves out any atom that is added or taken out, with its bonds.", "film's_making": "The film is modelled by 7 cubic, periodic and stoichiometric cells of 174 atoms, with no surface and no hydrogen of their own. A learned potential cooled each from a melt, at 10 K/ps from 1,900 to 700 K, at no pressure. 1 more of this film's cells was dropped for beginning to crystallise. r²SCAN relaxed the cells to zero pressure, though a cube keeps a shear stress of about 1 GPa, and aged them: it put a vacancy (neutral, and +2) or a proton at each O, or a hydride beside each metal atom, relaxed, undid that and relaxed again, and kept any form that was over 0.04 eV lower with no O–O or metal–metal bond. A wider search can still find lower ones. A sputtered or ALD film isn't made so, and its structure may differ.", "known_errors": "At 30 sites of ten such defects in three compositions, r²SCAN's search was repeated with up to twice the starts and other random shakes. Of their 55 forms, 51 kept their energy within 0.05 eV. The other four differed by 0.3 to 0.5 eV (20 to 35% of r²SCAN's mean gap), two each way, so a search can miss a lower form. In cells four times as large, relaxed again in r²SCAN at the lower cutoff and with no new search, 55 formation energies moved by 0.13 eV, and 39 levels by 0.12 (root mean squares; both about 9% of that gap). Those of charged added O, of two holes and of two trapped electrons moved by up to 0.5. At the same structures, 16 r²SCAN levels differed in VASP by 0.04 eV, and 47 formation energies by 0.08 (root mean squares; 3 and 6% of that gap). From each method's conduction edge, 27 two-electron levels of added O, and of N, F or Cl in an O's place, lay on average 0.60 eV higher in r²SCAN than in the RPA with G₀W₀'s edge, and 0.42 higher in HSE06 (20 and 14% of G₀W₀'s gap). DD-PBE0's and HISS's differed from the RPA's by 2 and 4% of it (root mean squares).", "lab_check": "No energy or level of this defect in an amorphous film was compared with a measurement, so those and their trends with composition are unchecked. We found no sound measured energy of a peroxide of In, Ga or Zn. In crystals, the enthalpies of making Li₂O₂, SrO₂ and BaO₂ from their metals' oxides and O₂ were compared with measured ones, at 298 K and with r²SCAN's harmonic modes. HSE06's were too high by 0.29 eV for each added O (a root mean square; 49% of their size), which misses our bar of 0.2 eV, DD-PBE0's by 49%, HISS's by 41% and r²SCAN's by 27%. HSE06's changes between metals were off by 17% of the measured changes, within our bar of 50%. HSE06's gap of amorphous InGaZnO₄ is 21% under measured ones, and DD-PBE0's and HISS's are 8 to 9% over.", "cell": {"atoms": "In48 Ga12 Zn12 O102", "side_Å": 13.23, "film's_density_g/cm³": 6.37}, "site": "cell 2, site 171, an O that was chosen at random, apart from its cell's others", "cell's_gap_eV": {"r²SCAN": 1.15, "HSE06": 2.21, "DD-PBE0": 2.96, "HISS": 3.09, "HSE06, relaxed": 2.27}, "calculated_static_permittivity_in_the_correction": 14.0, "charges": [{"charge": "0", "starting_structures": "45", "it_is": "a peroxide ion", "bonds": ["O–O at 1.477 Å"], "its_anions": [{"atom": "O", "its_metals_(and_how_many_O_each_has)": "Zn at 2.08 Å (4 O), In at 2.16 Å (6 O)", "Bader_charge_e": -0.69}, {"atom": "O", "its_metals_(and_how_many_O_each_has)": "In at 2.18 Å (5 O), In at 2.31 Å (5 O), Zn at 2.36 Å (4 O)", "Bader_charge_e": -0.72}], "from_the_chosen_site_Å": 3.32, "film's_change": {"furthest_move": "O by 0.45 Å", "bonds_broken": "1 In–O"}, "atoms_within_3.5_Å_xyz": "O -0.53 -0.19 0.47; O 0.53 0.19 -0.47; In -1.27 1.73 1.15; Zn 0.16 -0.83 2.32; In -0.20 0.51 -2.50; In 2.22 -1.32 -0.91; O 1.16 -2.43 0.49; Zn 2.08 1.83 0.21; O 0.05 1.13 2.71; O -2.16 0.01 -2.03; O 0.50 2.95 0.21; O -2.02 2.47 -0.78; O 3.28 0.24 -0.11; O -2.27 -2.41 -0.03; Ga -2.23 -1.77 -1.76; O 1.67 -0.56 -2.88; In -3.05 -1.04 1.36", "its_own_atoms'_wavenumbers_cm⁻¹": [874, 449, 394, 343, 308, 214], "highest_filled_Kohn–Sham_level,_where_it's_over_the_valence_edge_and_lies_at_the_defect,_from_the_conduction_edge_eV": {"HSE06, relaxed": -2.12}, "formation_energy_eV": {"r²SCAN": 0.51, "HSE06": 0.64, "DD-PBE0": 0.63, "HISS": 0.51, "HSE06, relaxed": 0.63}, "to_add_for_a_free_energy_eV": {"against": "0.2 bar of O₂"}}, {"charge": "−1", "starting_structures": "15, of which 7 spread the hole over many atoms", "its_anions": [{"atom": "O", "its_metals_(and_how_many_O_each_has)": "Ga at 1.99 Å (5 O), In at 2.18 Å (5 O), In at 2.25 Å (7 O)", "Bader_charge_e": -0.97, "spin": 0.56}], "atoms_with_at_least_0.1_of_the_hole's_spin": [{"atom": "O", "its_metals_(and_how_many_O_each_has)": "Ga at 1.99 Å (5 O), In at 2.18 Å (5 O), In at 2.25 Å (7 O)", "Bader_charge_e": -0.97, "spin": 0.56, "is_the_defect's_own_atom": true}, {"atom": "O", "its_metals_(and_how_many_O_each_has)": "Ga at 1.90 Å (5 O), In at 2.09 Å (6 O), In at 2.16 Å (6 O)", "Bader_charge_e": -1.1, "spin": 0.35, "from_the_first_Å": 2.3, "is_the_defect's_own_atom": false}], "from_the_chosen_site_Å": 5.35, "film's_change": {"furthest_move": "O by 0.67 Å", "move_over_0.5_Å": "1 O", "bonds_broken": "1 In–O"}, "atoms_within_3.5_Å_xyz": "O 0.00 0.00 0.00; Ga 1.81 0.68 -0.47; In -1.05 -1.81 -0.61; In -1.71 1.45 0.11; O 1.03 -0.03 -2.05; O 2.28 0.41 1.34; O -1.98 -0.28 -1.83; O -0.30 2.55 1.26; O -2.72 -0.23 1.02; O -0.68 -2.45 1.54; O -0.81 2.53 -1.65; In 1.05 1.41 2.66; O 1.96 2.47 -0.66; In -0.61 0.78 -3.08; O 0.38 -2.88 -1.68", "formation_energy_eV": {"r²SCAN": 0.37, "HSE06": 0.59, "DD-PBE0": 0.25, "HISS": 0.13, "HSE06, relaxed": 0.55}, "of_which_the_images'_correction_in_r²SCAN_eV": 0.1, "the_hole_as_it_relaxed_in_HSE06_directly,_with_that_method's_lengths_and_spins": {"its_anions": [{"atom": "O", "its_metals_(and_how_many_O_each_has)": "Ga at 2.01 Å (5 O), In at 2.16 Å (5 O), In at 2.25 Å (7 O)", "spin": 0.59}], "atoms_with_at_least_0.1_of_the_hole's_spin": [{"atom": "O", "its_metals_(and_how_many_O_each_has)": "Ga at 2.01 Å (5 O), In at 2.16 Å (5 O), In at 2.25 Å (7 O)", "spin": 0.59, "is_the_defect's_own_atom": true}, {"atom": "O", "its_metals_(and_how_many_O_each_has)": "Ga at 1.89 Å (5 O), In at 2.09 Å (6 O), In at 2.16 Å (6 O)", "spin": 0.36, "from_the_first_Å": 2.24, "is_the_defect's_own_atom": false}], "from_the_chosen_site_Å": 5.38, "from_the_other_charges'_forms_Å": {"0": 5.0, "−2": 0.4}, "film's_change": {"furthest_move": "O by 0.58 Å", "move_over_0.5_Å": "1 O", "bonds_broken": "1 In–O"}, "formation_energy_eV": {"HSE06, relaxed": 0.55}}}, {"charge": "−2", "starting_structures": "39", "it_is": "an oxide ion", "its_anions": [{"atom": "O", "its_metals_(and_how_many_O_each_has)": "Ga at 1.86 Å (4 O), In at 2.09 Å (6 O), In at 2.10 Å (5 O)", "Bader_charge_e": -1.31}], "from_the_chosen_site_Å": 5.42, "film's_change": {"furthest_move": "O by 1.08 Å", "move_over_0.5_Å": "3 O, 1 Zn and 1 Ga", "bonds_broken": "3 In–O and 2 Ga–O", "bonds_made": "2 In–O and 1 Zn–O"}, "atoms_within_3.5_Å_xyz": "O 0.00 0.00 0.00; Ga 1.74 0.61 -0.27; In -1.46 1.45 0.39; In -0.84 -1.87 -0.48; O 1.82 -0.10 -1.99; O -2.50 -0.39 1.05; O 2.42 0.20 1.41; O -1.74 -0.69 -2.17; O -0.46 2.40 -1.52; O 0.02 2.53 1.44; In -0.10 0.64 -2.86; O -0.35 -2.49 1.63; O 2.19 2.36 -0.49; In 1.37 1.31 2.83; O 0.56 -2.99 -1.59", "its_own_atoms'_wavenumbers_cm⁻¹": [631, 528, 250], "formation_energy_eV": {"r²SCAN": -0.45, "HSE06": -0.47, "DD-PBE0": -1.15, "HISS": -1.4, "HSE06, relaxed": -0.55}, "of_which_the_images'_correction_in_r²SCAN_eV": 0.36, "to_add_for_a_free_energy_eV": {"against": "0.2 bar of O₂", "100 °C": 0.39}}], "between_the_charges'_forms_in_r²SCAN_Å": {"0 and −1": 4.9, "0 and −2": 5.2, "−1 and −2": 0.4}, "levels_from_the_conduction_edge_eV": {"(0/−2)": {"r²SCAN": -0.48, "HSE06": -0.56, "DD-PBE0": -0.89, "HISS": -0.96, "HSE06, relaxed": -0.59}, "(0/−1)": {"r²SCAN": -0.14, "HSE06": -0.05, "DD-PBE0": -0.38, "HISS": -0.39, "HSE06, relaxed": -0.08}, "(−1/−2)": {"r²SCAN": -0.81, "HSE06": -1.06, "DD-PBE0": -1.4, "HISS": -1.53, "HSE06, relaxed": -1.1}}, "those_levels_over_the_valence_edge_eV": {"(0/−2)": {"r²SCAN": 0.68, "HSE06": 1.65, "DD-PBE0": 2.07, "HISS": 2.14, "HSE06, relaxed": 1.68}, "(0/−1)": {"r²SCAN": 1.01, "HSE06": 2.16, "DD-PBE0": 2.58, "HISS": 2.71, "HSE06, relaxed": 2.19}, "(−1/−2)": {"r²SCAN": 0.34, "HSE06": 1.14, "DD-PBE0": 1.56, "HISS": 1.57, "HSE06, relaxed": 1.17}}, "correlation_energy_U,_the_second_electron's_level_less_the_first's_eV": {"HSE06": -1.02, "DD-PBE0": -1.02, "HISS": -1.14, "HSE06, relaxed": -1.02}, "stablest_of_these_charges_at_the_conduction_edge,_before_any_hop": {"r²SCAN": "−2", "HSE06": "−2", "DD-PBE0": "−2", "HISS": "−2", "HSE06, relaxed": "−2"}, "those_methods_agree_on_it": true, "notes": ["At charge −2, this is the form into which it settled while its hops were searched, 0.15 eV under the first search's lowest in r²SCAN."], "note_on_the_runs": "A run of rough relaxations has up to four, with the time of all and the steps of the longest.", "run_times": ["rough r²SCAN relaxations of a search, in our DFT code, 43 runs (174 to 175 atoms): 166 to 2,508 s each on 4 vCPUs (AMD EPYC, Intel Xeon).", "relaxations with a learned potential, and not DFT, 2 runs (175 atoms): 8 s each on one shared H100.", "r²SCAN relaxation and single point, in our DFT code, 8 runs (174 to 175 atoms): 218 to 1,278 s each on 8 vCPUs (AMD EPYC, AMD EPYC 9755, Intel Xeon).", "single points in HSE06, DD-PBE0, HISS, with the search for lower states, in our DFT code, 5 runs (175 atoms): 40 to 169 s each on one H100.", "HSE06 relaxation and single point, in our DFT code, 7 runs (175 atoms): 24 to 66 s each on one H100.", "r²SCAN force constants by finite differences, in our DFT code, 4 runs (174 to 175 atoms): 225 to 914 s each on 8 vCPUs (AMD EPYC, Intel Xeon).", "the molecule O₂ in each method, in our DFT code (2 atoms): 58 s on one H200.", "rough r²SCAN relaxations of a search, in our DFT code (174 atoms): 57 s on 8 vCPUs (AMD EPYC).", "single points in HSE06, DD-PBE0, HISS, with the search for lower states, in our DFT code (174 atoms): 53 s on one H200.", "HSE06 relaxation and single point, in our DFT code (174 atoms): 22 s on one H200.", "single points in r²SCAN, HSE06, DD-PBE0, HISS, with the search for lower states, in our DFT code (174 atoms): 131 s on one H200.", "single points in HSE06, with the search for lower states, in our DFT code (174 atoms): 41 s on one H200."]}